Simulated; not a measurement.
{"formula": "Sr2CoIn3", "space_group": "P6_3/mmc", "property": "orbital make-up of the electronic states", "method": {"name": "r²SCAN, with Löwdin's projections of the states", "program": "our DFT code", "known_error": "In our tests on 61 crystals, our DFT code and VASP agreed within 0.05 eV on a centre and 1 point on a share nine times in ten, but another choice of orbitals often changes a share by 10 to 60% of itself, and typically moves a centre by 0.1 eV, or by 0.3 for an early metal's d and 0.7 for a metal's p."}, "notes": ["Our DFT code projects the states on free atoms' orbitals, made orthogonal by Löwdin's method, and our own script averages over energy, so counts and shares are approximate.", "A shell's centre is the mean energy of the middle 80% of its filled states, over all its element's atoms, and its marks are the means around their 10% and 90% points. Its count includes its share of the bonds, so a formally empty shell has one too.", "Energies are from the Fermi level, and states are counted down to −12 eV, or −17 for In 5s and In 5p. A shell may have gaps between its marks, so its centre is a mean and needn't be a level. Weight in a distant band can pull a mark far out, and the centre too.", "Densities of states are of both spins, and are converged to about 5%, except beside narrow peaks and in dips. Those at the Fermi level are averaged over about 0.1 eV, so beside a steep edge they take in its tail.", "The rest of the states lies in shells that aren't named, such as most elements' outer s, or in no orbital, as between the atoms. Most metals' empty p shells aren't projected on, so their neighbours' counts and shares take in part of that weight.", "The empty d shell of Sr is projected on for the shares, and not for the counts.", "The d shell of Sr is wide enough to take in part of the neighbours' states, so its weight at the Fermi level can be too high.", "These states are calculated without spin–orbit coupling, which would split In 5p.", "The remaining notes are on the crystal's structure and ground state.", "r²SCAN puts the magnetic metals Cr, Fe and Co too low in energy beside many of their compounds, so one that has been made can seem unstable, most of all where that element is among its competing phases.", "r²SCAN can give a metal moments that are too large, or that the real one lacks, and can choose the wrong order."], "structure": {"cell": {"a": 6.262, "c": 9.276}, "sites": [["Sr", "4f", "1/3", "2/3", 0.0572], ["Co", "2a", 0, 0, 0], ["In", "6h", 0.8394, 0.6788, 0.25]], "relaxed_in": "r²SCAN", "starting_structure": "a guess, made by putting other elements into a known structure and scaling its cell"}, "values": {"filled_shells": {"Co 3d": {"electrons_per_atom": 7.7, "centre_eV": -2.42, "lower_mark_eV": -3.7, "upper_mark_eV": -1.1}, "In 5s": {"electrons_per_atom": 1.3, "centre_eV": -5.43, "lower_mark_eV": -7.9, "upper_mark_eV": -2.0}, "In 5p": {"electrons_per_atom": 2.7, "centre_eV": -2.24, "lower_mark_eV": -6.0, "upper_mark_eV": -0.4}}, "states_at_the_fermi_level_per_eV_per_atom": 0.52, "mean_states_per_eV_per_atom_in_ranges_from_the_fermi_level": {"−1.5 to 0 eV": 0.67, "−0.3 to 0 eV": 0.49, "0 to 0.3 eV": 0.46, "0 to 1.5 eV": 0.59}, "shares_at_the_fermi_level_percent": {"In 5p": 41, "Sr 4d": 25, "Co 3d": 22, "In 5s": 6, "the rest": 6}, "states_at_the_fermi_level_per_eV_per_atom_of_its_element": {"Sr 4d": 0.4, "Co 3d": 0.69, "In 5s": 0.059, "In 5p": 0.42}}, "ground_state": {"method": "r²SCAN", "program": "our DFT code", "energy_above_hull_meV_per_atom": 213, "magnetic_order": "antiferromagnetic"}, "notes_on_the_results": {"notes": ["Within 1.5 eV of the Fermi level the density of states, per eV and atom and averaged over about 0.1 eV, is highest (1.35) at the lower end of that range. Within 1.5 eV of the Fermi level it is lowest (0.42) at +0.40 eV."]}, "run_times": {"this_property": ["Our DFT code, r²SCAN single point with density of states, 2 runs (24 atoms, 96 k-points, 462-point k-mesh for the density of states, spin-polarised): 3.0 to 3.3 min each on 16 vCPUs (AMD EPYC).", "Of these, the runs added for the analysis of the shells (methods run: r²SCAN) used 49 vCPU-minutes.", "Of these, the runs added for the analysis of the Fermi level (methods run: r²SCAN) used 53 vCPU-minutes.", "A calculation may also rest on runs that weren't added for it."]}}